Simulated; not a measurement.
{"formula": "BaRhZn2Ge", "space_group": "P4/mmm", "property": "orbital make-up of the electronic states", "method": {"name": "r²SCAN, with Löwdin's projections of the states", "program": "our DFT code", "known_error": "In our tests on 61 crystals, our DFT code and VASP agreed within 0.05 eV on a centre and 1 point on a share nine times in ten, but another choice of orbitals often changes a share by 10 to 60% of itself, and typically moves a centre by 0.1 eV, or by 0.3 for an early metal's d and 0.7 for a metal's p."}, "notes": ["Our DFT code projects the states on free atoms' orbitals, made orthogonal by Löwdin's method, and our own script averages over energy, so counts and shares are approximate.", "A shell's centre is the mean energy of the middle 80% of its filled states, over all its element's atoms, and its marks are the means around their 10% and 90% points. Its count includes its share of the bonds, so a formally empty shell has one too.", "In our tests against measurement (in arXiv:1505.05245 and arXiv:2007.11150), r²SCAN put the d states of Zn and Cd 1.6 to 3.2 eV too high.", "Energies are from the Fermi level, and states are counted down to −12 eV, or −17 for Ba 5p, Zn 3d, Ge 4s and Ge 4p. A shell may have gaps between its marks, so its centre is a mean and needn't be a level. Weight in a distant band can pull a mark far out, and the centre too.", "Densities of states are of both spins, and are converged to about 5%, except beside narrow peaks and in dips. Those at the Fermi level are averaged over about 0.1 eV, so beside a steep edge they take in its tail.", "The rest of the states lies in shells that aren't named, such as most elements' outer s, or in no orbital, as between the atoms. Most metals' empty p shells aren't projected on, so their neighbours' counts and shares take in part of that weight.", "The empty d shell of Ba is projected on for the shares, and not for the counts.", "The d shell of Ba is wide enough to take in part of the neighbours' states, so its weight at the Fermi level can be too high.", "These states are calculated without spin–orbit coupling, which would split Ba 5p."], "values": {"filled_shells": {"Ba 5p": {"electrons_per_atom": 6.0, "centre_eV": -14.01, "lower_mark_eV": -14.1, "upper_mark_eV": -13.6}, "Rh 4d": {"electrons_per_atom": 8.7, "centre_eV": -3.24, "lower_mark_eV": -5.2, "upper_mark_eV": -1.9}, "Zn 3d": {"electrons_per_atom": 10.0, "centre_eV": -7.43, "lower_mark_eV": -7.6, "upper_mark_eV": -7.3}, "Ge 4s": {"electrons_per_atom": 1.6, "centre_eV": -8.83, "lower_mark_eV": -9.7, "upper_mark_eV": -5.2}, "Ge 4p": {"electrons_per_atom": 3.4, "centre_eV": -2.81, "lower_mark_eV": -5.5, "upper_mark_eV": -0.5}}, "states_at_the_fermi_level_per_eV_per_atom": 0.6, "mean_states_per_eV_per_atom_in_ranges_from_the_fermi_level": {"−1.5 to 0 eV": 0.32, "−0.3 to 0 eV": 0.55, "0 to 0.3 eV": 0.5, "0 to 1.5 eV": 0.47}, "shares_at_the_fermi_level_percent": {"Ba 5d": 42, "Rh 4d": 22, "Ge 4p": 20, "the rest": 15}, "states_at_the_fermi_level_per_eV_per_atom_of_its_element": {"Ba 5d": 1.26, "Rh 4d": 0.66, "Zn 3d": 0.007, "Ge 4s": 0.014, "Ge 4p": 0.59}}, "structure": {"cell": {"a": 4.879, "c": 4.736}, "sites": [["Ba", "1a", 0, 0, 0], ["Rh", "1d", 0.5, 0.5, 0.5], ["Zn", "2e", 0, 0.5, 0.5], ["Ge", "1c", 0.5, 0.5, 0]], "relaxed_in": "r²SCAN", "starting_structure": "a calculated one from the Alexandria database"}, "ground_state": {"method": "r²SCAN", "program": "our DFT code", "energy_above_hull_meV_per_atom": 130, "magnetic_order": "none"}, "notes_on_the_results": {"notes": ["Within 1.5 eV of the Fermi level the density of states, per eV and atom and averaged over about 0.1 eV, is highest (0.63) at −0.05 eV. Within 1.5 eV of the Fermi level it is lowest (0.18) at −0.75 eV."]}, "run_times": {"this_property": ["Our DFT code, r²SCAN single point with density of states, 2 runs (5 atoms, 392 k-points, 14×14×14 k-mesh for the density of states): 44 to 46 s each on 4 vCPUs (Intel Xeon).", "Of these, the runs added for the analysis of the shells (methods run: r²SCAN) used 2.9 vCPU-minutes.", "Of these, the runs added for the analysis of the Fermi level (methods run: r²SCAN) used 3.1 vCPU-minutes.", "A calculation may also rest on runs that weren't added for it."]}}